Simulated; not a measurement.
{"formula": "CsRbSiTe2S", "space_group": "C2/m", "property": "band gap", "method": {"name": "HSE06, without phonons or spin–orbit coupling, but for the values that name the coupling", "program": "dft", "known_error": "In our tests on 150 semiconductors to which it gave 1 to 4 eV, HSE06 missed the measured gap by 0.3 eV on average, and was up to about 1 eV too narrow in ionic ones."}, "notes": ["The change that spin–orbit coupling makes to the gap is from HSE06 made self-consistent with it.", "In our tests on 16 gaps under 4 eV, HSE06 with the coupling was 0.2 eV narrower than measured on average, and it can be 1 eV narrower in an ionic crystal.", "Coordinates of k are in the reciprocal axes of the conventional cell."], "values": {"band_gap_eV": 2.79, "gap_type": "direct", "valence_top_at": "zone-boundary point k = (1, 0, −0.5)", "conduction_bottom_at": "zone-boundary point k = (1, 0, −0.5)", "least_direct_gap_eV": 2.79, "band_gap_with_spin_orbit_eV": 2.66, "least_direct_gap_with_spin_orbit_eV": 2.66}, "structure": {"cell": {"a": 14.747, "b": 7.481, "c": 10.473, "beta": 125.71}, "sites": [["Cs", "4i", 0.0811, 0, 0.3401], ["Rb", "4i", 0.2916, 0, 0.1807], ["Si", "4i", 0.3977, 0, 0.835], ["Te", "4i", 0.2102, 0, 0.7771], ["Te", "4i", 0.4042, 0, 0.6058], ["S", "4g", 0, 0.2831, 0]], "relaxed_in": "r²SCAN+rVV10", "starting_structure": "a calculated one from the Open Quantum Materials Database"}, "ground_state": {"method": "r²SCAN+rVV10", "program": "dft", "energy_above_hull_meV_per_atom": 11, "band_gap_eV": 2.27, "band_gap_with_spin_orbit_eV": 2.15, "magnetic_order": "none"}, "run_times": {"this_property": ["HSE06 single point with band energies (12 atoms, 3×3×3 k-mesh, bands at 5 k-points): 77 s on 16 vCPUs (Intel Xeon).", "HSE06 single point (12 atoms, 12 k-points): 26 s on 16 vCPUs (Intel Xeon).", "HSE06+SOC single point (12 atoms, 12 k-points): 62 s on 16 vCPUs (AMD EPYC).", "Together these used 44 vCPU-minutes."]}}